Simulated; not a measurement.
{"property": "adsorption energy", "adsorbate": "ZrCl4", "adsorbate_name": "zirconium tetrachloride", "adsorbate_formula": "Cl4Zr", "surface": "bare amorphous Al₂O₃", "series": ["Adsorption of the compounds MCl4 on bare amorphous Al₂O₃, changing the central atom M", "Adsorption of ZrCl4 on bare Al₂O₃, changing its form and face", "Adsorption of ZrCl4 on amorphous Al₂O₃, changing how the surface is ended"], "definition": "The energy of the slab with one adsorbate, less those of the relaxed clean slab and the free adsorbate, so that a negative one means binding. It has no zero-point, thermal or spin–orbit term.", "method": "Plane-wave PAW DFT, with a dipole correction and Gaussian smearing of 0.01 eV, extrapolated to none. r²SCAN+rVV10 relaxed the slabs at a cutoff of 570 eV with the Γ point. rev-vdW-DF2, RPBE-D3, HSE06-D3 and ωB97M-V are self-consistent single points on those structures, at 510 eV (570 for ωB97M-V). D3 is the dftd3 library's, with zero damping for RPBE and Becke–Johnson damping for HSE06. The free adsorbate is in a box, at Γ. The DFT code's cutoffs are the middle of a smooth edge, and its single points have its search for lower electronic states. The slab's runs have no spin, and that with the adsorbate was tested for a magnetic state.", "slab": "The slab was cut from a glass that the learned potential PET-MAD-S 1.6 quenched from the melt, and that r²SCAN+rVV10 relaxed to zero stress. Its lower part is held, and carries three split water molecules. That potential placed the water, and annealed the slab, and r²SCAN+rVV10 then chose among several forms. Its cell has 36 Al, 57 O and 6 H, and one adsorbate on one side, which is 0.90 per nm².", "search": "The learned potential PET-MAD with D3 and another learned potential proposed poses from 208 starts and 48 further moves. DFT took a few steps in 12 trials, and went on to relax 4. The search was for the whole molecule, and didn't look for its reactions, whose products may lie much lower. Starts were put in contact, so a barrier may lie between the gas and a structure here.", "known_errors": "Against 25 measured energies of small molecules on bare MgO, TiO₂ and ZnO, r²SCAN+rVV10 passed our check. It missed them by 0.12 eV on average (20% of their mean), always binding too strongly, and changes between like cases by 0.08 eV (23%). The other methods' errors in the energies were 9% in rev-vdW-DF2, 17% in RPBE-D3, 24% in HSE06-D3 and 19% in ωB97M-V. None of those adsorbates had Cl or Zr, so this case counts as unchecked. In 76 adsorptions of molecules on silicon and, less often, its oxide and nitride, mostly weak ones, the mean differences from our values corrected to CCSD(T) were 8% (0.05 eV) for r²SCAN+rVV10, 10% for rev-vdW-DF2, 12% for ωB97M-V, 15% for RPBE-D3 and 17% for HSE06-D3. In 70 random cases, two searches that were at least as thorough as this one differed by over 0.05 eV in five (by up to 1.2 eV, or about 50%), and in a sixth only one of them found a minimum with the molecule whole. So a lower structure is missed in a few per cent or more. In 25 cases, 1.3 to 2 times the area moved the energy by 0.02 eV on average (1%), and 0.19 at most. In 27 cases on nine crystalline faces, a slab half as thick again moved it by 0.01 eV on average (1%) and 0.08 at most, but on rutile TiO₂(110) the thickness moved it by up to 0.3 eV (12%). ", "notes": ["This is one patch of 1.1 nm² of one glass, whose sites differ from each other and from other patches'."], "adsorption_energy_eV": {"r²SCAN+rVV10": -3.1, "rev-vdW-DF2": -2.76, "RPBE-D3": -2.48, "HSE06-D3": -3.28, "ωB97M-V": -3.16}, "agreement": "The 5 functionals agree on the sign. They span 0.80 eV, or 26% of r²SCAN+rVV10's value.", "lower_product_from_another_start": {"about": "So in r²SCAN+rVV10 the whole adsorbate is at best metastable. The barrier to this wasn't calculated and may be high, and other products may lie lower.", "binding": "It is split into Cl3Zr (bonded to the surface's Al and O) and Cl (bonded to the surface's Al). Within the adsorbate 1 Zr–Cl bond opened. Within the slab 1 Al–O bond opened and 1 Al–O bond formed.", "energy_from_the_same_zero_eV": {"r²SCAN+rVV10": -3.21, "rev-vdW-DF2": -2.85, "RPBE-D3": -2.66, "HSE06-D3": -3.43, "ωB97M-V": -3.3}}, "log10_of_the_desorption_rate_per_s": {"about": "Only an estimate, which takes the binding energy for the barrier. Its prefactor of 1e16 per second is assumed, and could be off by two or three powers of ten. Each 0.1 eV of error in the energy is about another, and r²SCAN+rVV10 mostly binds too strongly, so the true rate is probably higher, and may lie outside the range. A reaction may come first.", "150 °C": {"r²SCAN+rVV10": -21, "range_over_the_functionals": [-23, -14]}, "300 °C": {"r²SCAN+rVV10": -11, "range_over_the_functionals": [-13, -6]}}, "in_r²SCAN+rVV10": {"geometry": {"about": "A bond here is a distance within 0.4 Å of the sum of two covalent radii, or 0.3 Å with H.", "binding": "Its Zr is bonded to 2 O of the surface; 2 of its Cl are each bonded to 1 Al of the surface. Within the slab 1 Al–O bond formed.", "bonds_to_the_surface": {"adsorbate Zr (which had bonds to 4 Cl) to surface O (which had bonds to 3 Al)": {"ang": [2.15], "bond_index_ICOBI": [0.48]}, "adsorbate Zr (which had bonds to 4 Cl) to surface O (which had bonds to 2 Al)": {"ang": [2.16], "bond_index_ICOBI": [0.55]}, "adsorbate Cl (which had bonds to 1 Zr) to surface Al (which had bonds to 3 O)": {"ang": [2.25], "bond_index_ICOBI": [0.58]}, "adsorbate Cl (which had bonds to 1 Zr) to surface Al (which had bonds to 4 O)": {"ang": [2.33], "bond_index_ICOBI": [0.56]}}, "height_of_its_lowest_Cl_over_the_outermost_O_ang": 1.14, "its_most_changed_bonds_free_and_adsorbed_ang": {"Zr–Cl": [[2.323, 2.602], [2.323, 2.597], [2.323, 2.368], [2.324, 2.366]]}, "largest_move_in_the_slab_but_for_H_ang": {"O": 0.62}, "shortest_distance_to_its_periodic_images_ang": 5.67}, "parts_of_the_energy_eV": {"straining_the_slab": 1.7, "straining_the_adsorbate": 1.96, "between_its_periodic_images_without_the_slab": 0.0, "joining_the_two_in_those_shapes": -6.76}, "rVV10's_term_within_the_whole_eV": -0.43, "bader_charges_e": {"net_on_the_adsorbate's_atoms": -0.23, "at_its_closest_bonds_before_and_after": {"surface O (which had bonds to 3 Al)": [-1.71, -1.62], "adsorbate Zr (which had bonds to 4 Cl)": [2.35, 2.48], "surface O (which had bonds to 2 Al)": [-1.68, -1.58], "surface Al (which had bonds to 3 O)": [2.54, 2.56]}}, "dipole_of_the_free_adsorbate_debye": 0.01, "shift_of_the_vacuum_level_on_adsorption_eV": 0.5, "vibrations": {"about": "Harmonic and unscaled. The slab is fixed but for atoms bonded to the adsorbate (unless 6.5 or more times as heavy as their partner), so some modes are partly the slab's. The zero-point change is with all of it fixed. The adsorbed list has only modes with over 12% of their kinetic energy on the adsorbate, so it may lack the Zr–O and Al–Cl stretching against the surface, in which mostly the slab's lighter atom moves. Modes against the surface are rough, and those under 100 cm⁻¹ aren't listed.", "free_per_cm": [425, 423, 422, 373, 105, 104, 104], "adsorbed_per_cm": [403, 394, 372, 367, 347, 240, 223, 215, 186, 163, 151, 128, 101], "change_of_zero_point_energy_on_adsorption_eV": 0.04}, "structure": {"about": "In Å, from the slab's nearest atom, with z along the outward normal.", "cell_ang": [[10.363, 0.0, 0.0], [-0.074, 10.699, 0.0], [0.0, 0.0, 31.0]], "adsorbate": ["Zr 0.22 0.60 2.06", "Cl 0.24 -1.98 1.85", "Cl 0.49 0.26 4.38", "Cl 2.63 1.57 2.23", "Cl -2.08 1.13 2.24"], "nearest_atoms_of_the_slab": ["O 0.00 0.00 0.00", "O 0.25 2.29 0.71", "Al 1.95 2.58 0.35", "Al 0.22 -1.69 -0.46", "Al -0.96 1.48 -0.51", "O 0.56 -3.39 -0.80", "O 2.46 1.35 -0.82", "O -2.51 0.43 -0.74", "O 2.89 3.91 -0.10", "O -2.13 2.86 -0.73", "O 1.75 -1.28 -1.32", "Al 4.16 1.14 -1.19", "Al -3.50 1.83 -1.22"]}}, "orbital_levels_from_the_vacuum_eV": {"about": "A thin slab's edges differ from a thick crystal's, and may be those of either face. An empty level within 1.2 eV of the vacuum is left out.", "r²SCAN+rVV10": {"clean_slab_over_the_whole_zone": {"highest_filled": -7.2, "lowest_empty": -2.87}, "free_adsorbate": {"highest_filled": -8.67, "lowest_empty": -3.37}, "with_the_adsorbate_on_the_mesh": {"highest_filled": -7.81, "lowest_empty": -3.85, "shares_of_those_on_the_adsorbate": [0.01, 0.94]}}, "HSE06": {"clean_slab_over_the_whole_zone": {"highest_filled": -8.03, "lowest_empty": -2.64}, "free_adsorbate": {"highest_filled": -9.3, "lowest_empty": -3.11}, "with_the_adsorbate_on_the_mesh": {"highest_filled": -8.67, "lowest_empty": -3.51, "shares_of_those_on_the_adsorbate": [0.04, 0.93]}}}, "runs_below": "They are those on the slab with its adsorbate, and any that ran out of memory. The references' had like inputs, and are left out with their warnings. The first steps were stopped after six on purpose, which the DFT code can call a failure.", "run_times": ["relaxations with a learned potential, and not DFT (104 atoms): 25 s on one shared H100.", "search for poses with the learned potential PET-MAD-S 1.6.0 and D3 (104 atoms): 1,235 s on 16 vCPUs (AMD EPYC).", "r²SCAN+rVV10 first steps from several poses in the DFT code, 4 runs (104 atoms): 137 to 259 s each on 8 vCPUs (AMD EPYC, Intel Xeon).", "r²SCAN+rVV10 relaxation, 4 runs (104 atoms): 57 to 224 s each on 8 vCPUs (AMD EPYC, Intel Xeon).", "r²SCAN+rVV10 forces at displaced structures, for vibrations, in the DFT code (104 atoms): 3,042 s on 8 vCPUs (Intel Xeon).", "r²SCAN+rVV10 single point, 2 runs (104 atoms): 259 to 394 s each on 8 vCPUs (Intel Xeon).", "rev-vdW-DF2 and RPBE single points, 2 runs (104 atoms): 57 to 64 s each on 8 vCPUs (AMD EPYC, Intel Xeon).", "HSE06 single point, 2 runs (104 atoms): 270 to 297 s each on 8 vCPUs (Intel Xeon).", "run in the DFT code that needed more memory: 467 s on 8 vCPUs (AMD EPYC).", "ωB97M-V single point (104 atoms): 569 s on 16 vCPUs (AMD EPYC).", "ωB97M-V single point (104 atoms): 1,423 s on 8 vCPUs (Intel Xeon)."]}